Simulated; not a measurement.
{"formula": "Au3ScO6", "space_group": "P-1", "property": "point defect", "of": {"defect": "C on O's site", "site": ["O", "2i", 0.1793, 0.1435, 0.6517]}, "method": {"name": "HSE06 supercell at one k-point, with the atoms held where r²SCAN left them after a search in PBEsol, and corrected for its size", "program": "VASP 6.6.1, with our DFT code for the band gap and the permittivities, and pydefect 0.10.1 for the correction"}, "notes": ["Charges from 0 to −2 were calculated, in a supercell of 60 atoms whose images lie 9.6 Å apart. There, at one mean-value k-point, away from Γ, VASP relaxed twelve defect structures with PBEsol, and then, with r²SCAN, the best at each charge that the defect held. A relaxation stops, often at its first step in the second functional, once it is predicted to gain under 4 meV more in the first or 8 meV in the second, and that gain is counted. One that runs out of steps may have up to 50 meV left. The size correction (after Kumagai and Oba) uses a static permittivity of 9.4 to 12.9 by axis. Of three sites it is on the one that is lowest at a charge of −2, by 0.02 and 0.14 eV in PBEsol. Its other charges were started only there, and on another site its levels may differ.", "Only the nearest neighbours are listed, so longer bonds may be left out.", "The remaining notes are on the crystal's structure and ground state.", "In our tests on compounds of Rh, Ir, Pd, Pt or Au with oxygen or a halogen, the gap in r²SCAN was typically 30 to 50% narrower than HSE06's, which may itself be too wide."], "caution": "Some of these results are doubtful; see the notes after them.", "structure": {"cell": {"a": 4.367, "b": 5.727, "c": 5.832, "alpha": 67.9, "beta": 87.1, "gamma": 90.82}, "sites": [["Au", "1a", 0, 0, 0], ["Au", "1e", 0.5, 0.5, 0], ["Au", "1f", 0.5, 0, 0.5], ["Sc", "1g", 0, 0.5, 0.5], ["O", "2i", 0.1793, 0.1435, 0.6517], ["O", "2i", 0.2393, 0.6884, 0.154], ["O", "2i", 0.3172, 0.6549, 0.6745]], "relaxed_in": "r²SCAN", "starting_structure": "a guess, made by putting other elements into another crystal's structure, and relaxing or resizing it with learned potentials"}, "values": {"host_band_gap_eV": 2.54, "stable_charges": [0, -1, -2], "further_charges_may_be_stable": true, "transition_levels": [{"charges": "0/-1", "above_valence_band_eV": 1.52, "below_conduction_band_eV": 1.02}, {"charges": "-1/-2", "above_valence_band_eV": 2.1, "below_conduction_band_eV": 0.43}]}, "ground_state": {"method": "r²SCAN", "program": "our DFT code", "energy_above_hull_meV_per_atom": 0, "magnetic_order": "none"}, "notes_on_the_results": {"notes": ["VASP then ran HSE06 on three of the defect's structures and on the perfect cell, with the atoms held. Those are the states that were stable in r²SCAN or might become so, and the hybrid hasn't tested any other charge. The valence-band top is the perfect cell's highest level, moved by r²SCAN's step from its k-point to the true top, and the gap of 2.5 eV is HSE06's by our DFT code. These values leave out spin–orbit coupling, which narrows the ground state's gap by 0.02 eV.", "As the Fermi level rises through the gap, the defect's charge goes from 0 to −1, then −2. (0/−1) lies 1.52 eV above the valence-band top and 1.02 eV below the conduction-band bottom. (−1/−2) lies 2.10 eV above the valence-band top and 0.43 eV below the conduction-band bottom. No positive state was found to be stable in the gap.", "Counting from the valence-band top, the study from r²SCAN's energies, in the same gap, has (0/−1) at 1.57 eV; (−1/−2) at 2.04 eV.", "At a charge of −2, it has 1 O at 1.23 Å and 2 Au at 1.93 to 1.96 Å, where O had 2 Au at 1.97 to 1.99 Å and 1 Sc at 2.08 Å (of which 1 Sc is now 2.82 Å away), and lies 0.3 Å off the site, and one O atom has moved 2.7 Å off its site. At a charge of −1, with one unpaired electron and 71% of the atoms' spin on two Au and one O, it has 1 O at 1.22 Å and 2 Au at 1.96 Å, where O had 2 Au at 1.97 to 1.99 Å and 1 Sc at 2.08 Å (of which 1 Sc is now 2.96 Å away), and lies 0.3 Å off the site, and one O atom has moved 2.5 Å towards the defect's site. At a charge of 0, it has 1 O at 1.21 Å and 2 Au at 1.96 Å, where O had 2 Au at 1.97 to 1.99 Å and 1 Sc at 2.08 Å (of which 1 Sc is now 3.11 Å away), and lies 0.4 Å off the site, and one O atom has moved 2.3 Å towards the defect's site.", "At a charge of 0, HSE06 leaves a force of 1.0 eV/Å, net of any in the perfect cell, on an atom, so that state might gain up to some tenths of an eV by relaxing.", "No run was made at a positive charge, since the search stops where PBEsol shows no level of the defect's own for more holes, so such a state isn't ruled out. Not every starting structure settled in the search for a distortion that traps a hole at a charge of −2, so a lower state at a charge of −1 may have been missed.", "HSE06 often makes so wide a gap too narrow, by a few tenths of an eV or, in the widest, by over 2 eV, so levels may lie further from one edge or both than is given, and one just inside the true gap may be missed."], "on_the_method": {"known_error": "Only two deep acceptors' levels were checked, which were 0.06 and 0.13 eV deeper than measured."}}, "run_times": {"this_property": ["Our DFT code, r²SCAN single point (10 atoms, 72 k-points): 9 s on 4 vCPUs (AMD EPYC).", "Our DFT code, HSE06 single point with band energies (10 atoms, 120 k-points, bands at 4 k-points): 76 s on 16 vCPUs (AMD EPYC).", "Our DFT code, r²SCAN single point with band energies (10 atoms, 140 k-points, bands at 4 k-points): 14 s on 4 vCPUs (AMD EPYC).", "Our DFT code, r²SCAN DFPT Γ-point phonons, permittivity and Born charges with their ground state (10 atoms, 180 k-points, further k-points of its own for the field's response): 63 s on 16 vCPUs (AMD EPYC).", "pydefect, finite-size charge corrections, 16 runs: 2 to 3 s each on 4 vCPUs (AMD EPYC), summing to 34 s.", "Its runs, timed or not, include those on the perfect crystal, and the semilocal search for the defect's structures."]}}